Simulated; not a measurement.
{"formula": "Zr6FePd2", "space_group": "P-62m", "property": "plasma frequency and Fermi velocity", "method": {"name": "r²SCAN", "program": "The DFT code and BoltzTraP2 26.3.1", "known_error": "In our tests on 28 metals, its plasma frequencies missed the measured ones by 13% in the median and were mostly too high, most of all in the magnets Fe and FeSn, at 1.7 and 2.6 times the measured."}, "notes": ["BoltzTraP2 interpolated the bands from 660 irreducible k-points. The sums over the Fermi surface are at 300 K, without spin–orbit coupling. The plasma frequency is Drude's, unscreened. All electrons are taken to have one mean free path λ, which isn't calculated. Correlations that make electrons heavier are left out.", "The remaining notes are on the crystal's structure and ground state.", "r²SCAN puts the magnetic metals Cr, Fe and Co too low in energy beside many of their compounds, so one that has been made can seem unstable, most of all where that element is among its competing phases."], "structure": {"cell": {"a": 7.83, "c": 3.32}, "sites": [["Zr", "3f", 0.4069, 0, 0], ["Zr", "3g", 0.7584, 0, 0.5], ["Fe", "1a", 0, 0, 0], ["Pd", "2d", "1/3", "2/3", 0.5]], "relaxed_in": "r²SCAN", "starting_structure": "a calculated one from the Alexandria database"}, "values": {"plasma_frequency_eV": 2.74, "rms_fermi_velocity_1e5_m_per_s": 2.42, "resistivity_times_mean_free_path_1e-16_ohm_m2": 18.1, "lowest_plasma_frequency_eV": 2.02, "highest_plasma_frequency_eV": 3.78, "resistivity_times_mean_free_path_along_best_axis_1e-16_ohm_m2": 9.9, "resistivity_times_mean_free_path_along_worst_axis_1e-16_ohm_m2": 30.7}, "ground_state": {"method": "r²SCAN", "program": "dft", "energy_above_hull_meV_per_atom": 100, "magnetic_order": "none"}, "notes_on_the_results": {"notes": ["The plasma frequency is 2.02 eV in the ab plane and 3.78 along c, with a root mean square of 2.74. On their own k-mesh, these sums have 0.96 states per eV and atom at the Fermi level.", "The resistivity times λ is 30.7 × 10⁻¹⁶ Ω m² in the ab plane and 9.90 along c, with a harmonic mean of 18.1."]}, "run_times": {"this_property": ["r²SCAN single point with band energies (9 atoms, 300 k-points, bands at 56 k-points): 26 s on 4 vCPUs (AMD EPYC).", "r²SCAN single point with band energies, 6 runs (9 atoms, 300 k-points): from 12 s (bands at 132 k-points) to 26 s (bands at 660 k-points) on 16 vCPUs (AMD EPYC), summing to 1.9 min.", "BoltzTraP2, band interpolation and Boltzmann transport, 4 runs (9 atoms, 10 bands): from 3 s (56 irreducible k-points) to 7 s (660 irreducible k-points) on 4 vCPUs (AMD EPYC), summing to 17 s.", "Together these used 33 vCPU-minutes."]}}